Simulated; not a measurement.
{"formula": "LaCrIrO6", "space_group": "P-31c", "property": "lattice thermal conductivity", "of": {"temperature_K": 300}, "method": {"name": "the phonons' Boltzmann equation with three-phonon, four-phonon and isotope scattering but none by spins, and wave-like tunnelling between branches, on forces from r²SCAN+U", "program": "The DFT code, phono3py 4.13 and FourPhonon 1.3, with our own scripts for the force constants", "known_error": "In our test of r²SCAN near 300 K on 44 crystals that are bonded in three dimensions, it lay typically 13% above single crystals' measured values and 50% above polycrystals', and one in ten was off by a factor of 2. None of those was a metal or a magnet, or held hydrogen."}, "notes": ["The crystal is taken as perfectly ordered, and any mixing of its elements on one kind of site, as in a solid solution, would usually lower the conductivity, and greatly if their masses differ widely.", "The conductivity is a mean over directions, for the perfect lattice as it is at 0 K, whether or not that survives to this temperature.", "The force constants were fitted to the forces in 78 randomly displaced supercells, with Born charges found by perturbation theory with PBEsol+U, on the crystal as relaxed in that, with a U of 2.8 eV on Cr and 2.5 eV on Ir.", "The forces are those of the antiferromagnetic state that was calculated, at 0 K. Heat that the spins carry is left out, and so is their scattering of phonons. That scattering would lower the lattice's part, above all where the spins are disordered. In our test at 300 K, MnF₂, MnO and MnTe, and NiO and Fe₂O₃ with a U, came out at 0.7 to 1.4 times their measured conductivities, but Cr₂O₃ at 3.4 times.", "The strongest bonds set the cubic forces' share, which says little of a loosely held atom.", "The carriers' medians are weighted by the heat that each mode carries, and that of the free path needn't be the product of the other two. These medians follow whichever modes still carry the heat, so more scattering can raise them.", "Branches are counted from the lowest at each wavevector.", "The phonons' mesh has 405 wavevectors, and a listed mode's share of the heat is that of all its equivalent wavevectors together. The modes nearest Γ also stand for the longer waves that the mesh misses, so their shares, and those of the lowest frequencies, depend on the mesh.", "Tunnelling between branches is in the conductivity, and is left out of the shares of the heat and of the medians.", "The heat capacity and the diffusivity too are the vibrations' alone.", "Wavevectors q are in the reciprocal axes of the conventional cell.", "The values leave out spin–orbit coupling.", "The remaining notes are on the crystal's structure and ground state.", "The magnetic orders were compared without spin–orbit coupling, which is strong on Ir, and can change which is lowest.", "r²SCAN+U can choose the wrong magnetic order, or give one to a crystal that really has none."], "caution": "Some of these results are doubtful; see the notes after them.", "structure": {"cell": {"a": 5.145, "c": 10.314}, "sites": [["La", "2b", 0, 0, 0], ["Cr", "2c", "1/3", "2/3", 0.25], ["Ir", "2d", "2/3", "1/3", 0.25], ["O", "12i", 0.0024, 0.3732, 0.6466]], "relaxed_in": "r²SCAN+U (U = 1 eV on Cr)", "starting_structure": "a calculated one from the Open Quantum Materials Database"}, "values": {"conductivity_W_per_m_K": 4.5, "conductivity_by_axis_W_per_m_K": {"a": 4.7, "b": 4.7, "c": 4.1}, "isotopically_pure_conductivity_W_per_m_K": 4.5, "conductivity_in_100_nm_grains_W_per_m_K": 3.5, "conductivity_by_axis_within_one_100_nm_grain_W_per_m_K": {"a": 3.7, "b": 3.7, "c": 3.1}, "frequency_below_which_heat_is_carried_in_100_nm_grains_cm-1": {"50%": 71, "90%": 264}, "percent_of_heat_by_the_lowest_three_branches_in_100_nm_grains": 49, "lattice_thermal_diffusivity_mm2_per_s": 1.9, "isochoric_heat_capacity_MJ_per_m3_K": 2.42, "heat_carriers": {"median_free_path_nm": 16, "median_speed_km_per_s": 2.5, "median_lifetime_ps": 6.9, "percent_of_heat_capacity_that_carries_half_the_heat": 2.3}, "frequency_below_which_heat_is_carried_cm-1": {"50%": 61, "90%": 217}, "percent_of_heat_by_frequency_cm-1": {"0 to 50": 35, "50 to 100": 41, "100 to 150": 9, "150 to 200": 4, "200 to 250": 4, "250 to 300": 3, "300 to 350": 3, "over 350": 3}, "percent_of_heat_by_branch": {"1": 15, "2": 18, "3": 24, "4": 9, "5": 6, "6": 3, "7 to 54": 25}, "modes_that_carry_the_most_heat": [{"branch": 3, "at": "q = (1/9, 0, 0)", "equivalent_wavevectors": 6, "frequency_cm-1": 49, "speed_km_per_s": 5.7, "lifetime_ps": 22, "percent_of_heat": 8.4}, {"branch": 1, "at": "q = (1/9, 0, 1/5)", "equivalent_wavevectors": 12, "frequency_cm-1": 27, "speed_km_per_s": 2.7, "lifetime_ps": 32, "percent_of_heat": 4.3}, {"branch": 3, "at": "q = (1/9, 0, 1/5)", "equivalent_wavevectors": 12, "frequency_cm-1": 58, "speed_km_per_s": 5.0, "lifetime_ps": 7.8, "percent_of_heat": 3.8}, {"branch": 3, "at": "q = (0, 0, 1/5)", "equivalent_wavevectors": 2, "frequency_cm-1": 32, "speed_km_per_s": 4.8, "lifetime_ps": 48, "percent_of_heat": 3.5}, {"branch": 2, "at": "q = (1/9, 0, 1/5)", "equivalent_wavevectors": 12, "frequency_cm-1": 28, "speed_km_per_s": 3.0, "lifetime_ps": 18, "percent_of_heat": 3.1}, {"branch": 2, "at": "q = (1/9, 0, 0)", "equivalent_wavevectors": 6, "frequency_cm-1": 27, "speed_km_per_s": 3.2, "lifetime_ps": 18, "percent_of_heat": 2.2}, {"branch": 5, "at": "q = (1/9, 0, 2/5)", "equivalent_wavevectors": 12, "frequency_cm-1": 74, "speed_km_per_s": 3.9, "lifetime_ps": 7.7, "percent_of_heat": 1.8}, {"branch": 2, "at": "q = (1/9, 0, 2/5)", "equivalent_wavevectors": 12, "frequency_cm-1": 45, "speed_km_per_s": 3.1, "lifetime_ps": 10, "percent_of_heat": 1.4}], "heat_capacity_weighted_anharmonic_linewidth_percent_of_frequency": 1.4, "cubic_forces_at_classical_thermal_displacements_percent_of_harmonic": 16, "four_phonon_percent_of_heat_carrying_phonons_scattering": 6, "tunnelling_percent_of_conductivity": 6}, "ground_state": {"method": "r²SCAN+U", "program": "dft", "energy_above_hull_meV_per_atom": 58, "magnetic_order": "antiferromagnetic"}, "notes_on_the_results": {"notes": ["The conductivity would be 6% higher without four-phonon scattering, and unchanged in the relaxation-time approximation.", "Our own correction for the longest sound waves, which phono3py's mesh samples poorly, gives 10% of the conductivity.", "The grains' walls are taken to scatter every phonon. The conductivity in grains includes 0.28 W/(m K) of tunnelling, which was calculated again with the walls' scattering added to the modes' widths. The values by axis within one grain include tunnelling.", "Tunnelling isn't calculated again for the mean values without four-phonon scattering and with one isotope of each element, but is held at 0.27 W/(m K).", "By the fitted force constants, the lowest optical mode at Γ is 73 cm⁻¹, moving the atoms mostly perpendicular to c, with 59% of its kinetic energy on Ir, 27% on O and 14% on Cr; and the lowest mode of the waves that double the cell, at M, is 23 cm⁻¹, moving the atoms mostly perpendicular to c, with 52% of its kinetic energy on La, 24% on Ir and 17% on O. Under 40 cm⁻¹ the fit can be off by tens of cm⁻¹, and can hide a weak instability. A mode can be low because its atoms are heavy, so these shares needn't show which atom is held most loosely.", "A separate calculation of its harmonic spectrum, by frozen waves, found no imaginary mode at its own wavevectors.", "The remaining notes are on the crystal's structure and ground state.", "The crystal has moments on Ir, which has no U, and in our tests on such compounds the gap in r²SCAN+U was typically a third of HSE06's."]}, "run_times": {"this_property": ["Drawing of randomly displaced supercells: 2 s on 4 vCPUs (AMD EPYC).", "r²SCAN+U single point, 82 runs (spin-polarised): from 16 s (54 atoms, 16 k-points) to 2.5 min (90 atoms, 2×2×2 k-mesh) on 16 vCPUs, summing to 65 min.", "PBEsol+U single point, 13 runs (18 atoms, spin-polarised): from 8 s (32 k-points, light settings) to 43 s (48 k-points) on 4 vCPUs (Intel Xeon), summing to 5.2 min.", "PBEsol+U search for the lowest filling of the orbitals, 2 runs (18 atoms, 12 k-points, spin-polarised, light settings): 9 to 35 s each on 4 vCPUs (Intel Xeon).", "PBEsol+U relaxation (18 atoms, 108 k-points, spin-polarised, 6 steps): 29 s on 16 vCPUs (Intel Xeon).", "PBEsol+U single point with band energies, 3 runs (18 atoms, 256 k-points, spin-polarised): from 11 s (bands at 18 k-points) to 39 s (bands at 73 k-points) on 16 vCPUs (Intel Xeon), summing to 78 s.", "PBEsol+U DFPT permittivity and Born charges with their ground state (18 atoms, 256 k-points, further k-points of its own for the field's response, spin-polarised): 45 s on 16 vCPUs (AMD EPYC).", "phono3py and FourPhonon, phonon Boltzmann transport with three-phonon scattering and randomly sampled four-phonon processes, after a fit of force constants to given forces (18 atoms, 405 three-phonon q-points): 3.9 min on 16 vCPUs (AMD EPYC).", "Together these used 20 vCPU-hours."]}}